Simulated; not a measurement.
{"formula": "La2CuZn16", "space_group": "R3m", "property": "electric field gradients and quadrupole couplings", "method": {"name": "r²SCAN", "program": "dft", "known_error": "In our tests on 74 crystals, 83 quadrupole couplings of various elements lay typically 10% from the measured ones, and within 25% four times in five, though small ones can be far off."}, "notes": ["The gradients are for atoms at rest. Vzz is the tensor's principal value of largest size. A coupling is the size of eQVzz/h, for the isotope's tabulated quadrupole moment Q (Stone, IAEA, INDC(NDS)-0833, 2021). A site's number counts its element's sites in the structure's order."], "caution": "Some of these results are doubtful; see the notes after them.", "structure": {"cell": {"a": 8.981, "c": 13.179}, "sites": [["La", "3a", 0, 0, 0], ["La", "3a", 0, 0, 0.3256], ["Cu", "3a", 0, 0, 0.5643], ["Zn", "3a", 0, 0, 0.759], ["Zn", "9b", 0.1659, 0.8341, 0.1513], ["Zn", "9b", 0.164, 0.836, 0.4952], ["Zn", "9b", 0.1688, 0.8312, 0.8403], ["Zn", "18c", 0.0479, 0.3812, 0.3282]], "relaxed_in": "r²SCAN", "starting_structure": "a guess, made by putting other elements into a known structure and scaling its cell"}, "values": {"sites": {"La1": {"Vzz_1e21_V_per_m2": -1.51, "asymmetry": 0.0, "isotope": "139La", "quadrupole_coupling_size_MHz": 7.54, "highest_NQR_line_MHz": 1.62}, "La2": {"Vzz_1e21_V_per_m2": -2.56, "asymmetry": 0.0, "isotope": "139La", "quadrupole_coupling_size_MHz": 12.8, "highest_NQR_line_MHz": 2.73}, "Cu": {"Vzz_1e21_V_per_m2": -1.34, "asymmetry": 0.0, "Vzz_axis": "along c (towards a neighbouring Zn)", "isotope": "63Cu", "quadrupole_coupling_size_MHz": 7.13, "highest_NQR_line_MHz": 3.57}, "Zn1": {"Vzz_1e21_V_per_m2": -3.12, "asymmetry": 0.0, "isotope": "67Zn", "quadrupole_coupling_size_MHz": 9.19, "highest_NQR_line_MHz": 2.76}, "Zn2": {"Vzz_1e21_V_per_m2": 1.32, "asymmetry": 0.66, "isotope": "67Zn", "quadrupole_coupling_size_MHz": 3.88, "highest_NQR_line_MHz": 1.09}, "Zn3": {"Vzz_1e21_V_per_m2": 1.49, "asymmetry": 0.95, "isotope": "67Zn", "quadrupole_coupling_size_MHz": 4.4, "highest_NQR_line_MHz": 1.17}, "Zn4": {"Vzz_1e21_V_per_m2": 1.2, "asymmetry": 0.1, "isotope": "67Zn", "quadrupole_coupling_size_MHz": 3.53, "highest_NQR_line_MHz": 1.06}, "Zn5": {"Vzz_1e21_V_per_m2": -3.58, "asymmetry": 0.39, "isotope": "67Zn", "quadrupole_coupling_size_MHz": 10.6, "highest_NQR_line_MHz": 3.08}}}, "ground_state": {"method": "r²SCAN", "program": "dft", "energy_above_hull_meV_per_atom": 18, "magnetic_order": "none"}, "notes_on_the_results": {"notes": ["By Löwdin's projections, Cu's d orbitals hold 9.81 electrons, and dxy + dx²−y² − (dxz + dyz)/2 − dz² is +0.01, with z along the axis of Vzz. These counts move charge from anions to cations, so they compare only between sites with like neighbours, and to about 0.03 electron. A positive imbalance makes Vzz more positive, but uneven p orbitals, which aren't counted, often outweigh it.", "At La1, La2, Zn1, Zn2, Zn3, Zn4 and Zn5, a coarser mesh of k-points may change the gradient by up to a quarter, or by 0.04 × 10²¹ V/m² where it is small.", "Where the asymmetry is near 1, Vzz's sign and axis say little."]}, "run_times": {"this_property": ["r²SCAN single point with electric field gradients, 2 runs (19 atoms): 26 s (720 k-points) and 28 s (400 k-points) on 16 vCPUs (AMD EPYC).", "r²SCAN single point (19 atoms, 400 k-points): 87 s on 16 vCPUs (Intel Xeon).", "Together these used 38 vCPU-minutes."]}}